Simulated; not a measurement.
{"formula": "BaSrBiSbO6", "space_group": "R3", "property": "Seebeck coefficient against doping and temperature", "of": {"carriers": "holes"}, "method": {"name": "Boltzmann equation at a constant relaxation time, on r²SCAN's bands with spin–orbit coupling", "program": "The DFT code and BoltzTraP2 26.3.1", "known_error": "In our only tests with gaps over 1 eV in r²SCAN, on three oxides and TiCoSb, whose gaps reach 2.2 eV, it fell short of all 14 measured coefficients, typically by a third."}, "notes": ["BoltzTraP2 interpolated the bands from 566 k-points that symmetry leaves distinct, and misses further points near the edges by about 1 meV.", "Each mass is that of one parabolic band with as many holes and the same conductivity or Seebeck coefficient.", "The values without an axis are for grains of all orientations side by side.", "While one sign of carrier conducts, the coefficient depends on how the relaxation time changes with energy, and not on its length. The second set of values has scattering in proportion to the density of states, which in doped crystals missed measurements by more, nearly always falling short, and sometimes had the wrong sign.", "The highest power factor is sought among the dopings of 10¹⁷ to 10²¹ per cm³ that give the coefficient the carriers' own sign, and leave the Fermi level within 0.5 eV of the gap.", "Doping only moves the Fermi level in the static crystal's bands, which is crude at 10²¹ per cm³. Phonon drag and polarons are left out, and whether the crystal can be so doped or so heated isn't calculated.", "The remaining notes are on the crystal's structure and ground state.", "With spin–orbit coupling a gap in r²SCAN is usually too narrow, so it needn't be nearer the real one than the gap without."], "structure": {"cell": {"a": 6.05, "c": 14.47}, "sites": [["Ba", "3a", 0, 0, 0], ["Sr", "3a", 0, 0, 0.4884], ["Bi", "3a", 0, 0, 0.7485], ["Sb", "3a", 0, 0, 0.2491], ["O", "9b", 0.0333, 0.5758, 0.9984], ["O", "9b", 0.1036, 0.3654, 0.8382]], "relaxed_in": "r²SCAN", "starting_structure": "a calculated one from the Materials Project"}, "values": {"net_doping_per_cm3": [1e+18, 1e+19, 1e+20, 1e+21], "seebeck_coefficient_microvolt_per_K": {"300 K": [654, 456, 262, 86], "600 K": [723, 525, 327, 132], "900 K": [753, 555, 356, 156]}, "seebeck_coefficient_with_scattering_by_density_of_states_microvolt_per_K": {"300 K": [604, 406, 219, 83], "600 K": [703, 505, 310, 129], "900 K": [744, 546, 348, 154]}, "seebeck_coefficient_by_axis_microvolt_per_K": {"a": {"300 K": [655, 457, 263, 87], "600 K": [724, 526, 328, 132], "900 K": [753, 555, 356, 156]}, "c": {"300 K": [651, 453, 259, 85], "600 K": [722, 523, 325, 131], "900 K": [753, 554, 356, 157]}}, "conductivity_over_relaxation_time_1e18_per_ohm_m_s": {"300 K": [0.028, 0.28, 2.8, 26], "600 K": [0.026, 0.26, 2.6, 25], "900 K": [0.024, 0.24, 2.4, 23]}, "conductivity_over_relaxation_time_by_axis_1e18_per_ohm_m_s": {"a": {"300 K": [0.029, 0.29, 2.9, 27], "600 K": [0.027, 0.27, 2.7, 25], "900 K": [0.025, 0.25, 2.5, 24]}, "c": {"300 K": [0.027, 0.27, 2.7, 25], "600 K": [0.025, 0.25, 2.5, 23], "900 K": [0.023, 0.23, 2.3, 21]}}, "fermi_level_below_the_valence_band_top_eV": {"300 K": [-0.13, -0.07, -0.01, 0.1], "600 K": [-0.32, -0.2, -0.08, 0.08], "900 K": [-0.52, -0.34, -0.16, 0.06]}, "conductivity_mass_in_electron_masses": {"300 K": [0.99, 0.99, 1.0, 1.1], "600 K": [1.1, 1.1, 1.1, 1.1], "900 K": [1.2, 1.2, 1.2, 1.2]}, "seebeck_mass_in_electron_masses": {"300 K": [3.5, 3.5, 3.5, 3.0], "600 K": [3.0, 3.0, 2.9, 2.5], "900 K": [2.5, 2.5, 2.5, 2.2]}, "highest_power_factor_over_relaxation_time_1e10_W_per_m_K2_s": {"300 K": 26, "600 K": 46, "900 K": 57}, "doping_at_that_power_factor_per_cm3": {"300 K": 4e+20, "600 K": 6e+20, "900 K": 7e+20}, "seebeck_coefficient_at_that_power_factor_microvolt_per_K": {"300 K": 153, "600 K": 177, "900 K": 183}, "gap_of_these_bands_eV": 2.27}, "ground_state": {"method": "r²SCAN", "program": "dft", "energy_above_hull_meV_per_atom": 21, "magnetic_order": "none"}, "notes_on_the_results": {"notes": ["The bands have a gap of 2.27 eV, against a gap of 2.55 eV without spin–orbit coupling.", "Within 0.3 eV of their top, the valence bands have maxima at the zone-boundary point k = (0, 0.5, 1) (3 valleys). Here k is in the reciprocal axes of the conventional cell. Valleys with a barrier of under 15 meV between them count as one.", "The remaining notes are on the crystal's structure and ground state.", "Without spin–orbit coupling, a wide gap in r²SCAN of an oxide of Bi is typically within about 10% of the measured edge of absorption."]}, "run_times": {"this_property": ["r²SCAN+SOC single point with band energies, 3 runs (10 atoms, 4×4×4 k-mesh): from 20 s (bands at 60 k-points) to 45 s (bands at 261 k-points) on 16 vCPUs (AMD EPYC), summing to 1.8 min.", "BoltzTraP2, band interpolation and Boltzmann transport (10 atoms, 6 bands, 566 irreducible k-points): 8 s on 4 vCPUs (Intel Xeon).", "BoltzTraP2, band interpolation and search for valleys (10 atoms, 6 bands, 566 irreducible k-points): 6 s on 4 vCPUs (Intel Xeon).", "Together these used 30 vCPU-minutes."]}}